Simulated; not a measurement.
{"formula": "Y5Cu4Al", "space_group": "P4/mmm", "property": "optical response and colour of a metal", "method": {"name": "r²SCAN", "program": "dft", "known_error": "In our tests on 21 metals, its reflectance near 633 nm missed the measured one by 4 percentage points in the median, but by 19 to 28 in copper, TiN and AuAl₂, and in an earlier test by 38 in VN."}, "notes": ["The spectrum is that of independent particles, without local fields or spin–orbit coupling. The free electrons' damping isn't calculated, but taken as 0.1 eV. The transitions between bands are smeared by 0.1 eV, and their lifetimes, which would smooth peaks and dips, are left out.", "A reflectance is a flat surface's at normal incidence, and the colour is that of its mirror reflection in daylight. They and ε are means over polarisations. The film is free-standing and has that mean ε, and the sunlight is AM1.5G. The sphere is far smaller than the wavelength, and a value for a range is a mean over photon energy.", "r²SCAN puts the filled d bands of Cu too high, so any transitions from them begin too low, in a true metal by some tenths of an eV.", "The lowest plasmon is taken as the first energy at which ε₁ rises through zero with an ε₂ under 2, or under 5 if that zero is sharp. The strongest peak of energy loss can lie far higher. Over 8 eV ε₁ often grazes zero, so the plasmon can be many eV wide, and another zero could have counted. Its energy hasn't been tested against measurement."], "values": {"unscreened_plasma_energy_of_free_electrons_eV": 3.91, "least_unscreened_plasma_energy_over_polarisations_eV": 3.13, "polarisation_of_plasmon_and_onset": "across c", "lowest_plasmon_eV": 12.26, "interband_onset_eV": null, "reflectance_percent": {"450 nm": 41, "550 nm": 46, "633 nm": 48, "650 nm": 48}, "permittivity_at_633_nm": {"ε1": -0.87, "ε2": 13}, "interband_ε2": {"0.5 eV": 85, "0.75 eV": 49, "1 eV": 25, "1.25 eV": 17, "1.5 eV": 12, "2 eV": 13, "3 eV": 9.4, "5 eV": 7.6}, "plasmonic_quality_−ε1/ε2_at_633_nm": 0.07, "colour_CIELAB": {"L*": 74, "a*": 0, "b*": 6, "C*": 6}, "sunlight_absorbed_by_an_opaque_piece_percent": 43, "daylight_through_a_10_nm_film_percent": 36, "width_of_hyperbolic_range_eV": 0.0, "absorption_of_a_small_sphere_in_water_um2_per_um3": {"400 to 700 nm": 22, "700 to 1350 nm": 8.2}, "mean_interband_ε2_from_800_to_2500_nm": 33}, "structure": {"cell": {"a": 3.474, "c": 17.68}, "sites": [["Y", "1a", 0, 0, 0], ["Y", "2g", 0, 0, 0.196], ["Y", "2g", 0, 0, 0.3912], ["Cu", "2h", 0.5, 0.5, 0.0965], ["Cu", "2h", 0.5, 0.5, 0.2953], ["Al", "1d", 0.5, 0.5, 0.5]], "relaxed_in": "r²SCAN", "starting_structure": "a calculated one from the Alexandria database"}, "ground_state": {"method": "r²SCAN", "program": "dft", "energy_above_hull_meV_per_atom": 28, "magnetic_order": "none"}, "notes_on_the_results": {"notes": ["The free electrons' plasma energy is 3.91 eV (4.2 across c and 3.1 along c). The plasmon is given for light polarised across c, where the crystal conducts best. That polarisation's ε₁ first rises through zero at 2.65 eV, but with an ε₂ of 10 that is too damped to count as a plasmon. The lowest zero that is sharp, or has little loss, is the plasmon at 12.26 eV.", "For light polarised across c, the ε₂ of the transitions between bands is already over 1 at 0.3 eV, the lowest energy that is looked at, so no onset is given. A clear window, in which it stays under 1 just above the plasmon, is looked for only where the plasmon lies under 5 eV.", "At 633 nm, depending on the polarisation, it reflects 47% across c and 50% along c, a contrast of 4 points by the unrounded values.", "The absorption of a small sphere of it in water has no strong, clear peak between 0.5 and 5 eV, but rises to 70 μm² per μm³ by 5 eV. The sphere's plasmon needs ε₁ near −3.5 and a small ε₂.", "From 0.3 eV, the lowest energy that is looked at, to 0.35 eV, ε₁ is negative for one polarisation and positive for another. But to count as hyperbolic it has to be larger in size than ε₂ in both, and no such range is 0.05 eV wide. Within that stretch it comes nearest at 0.30 eV, where ε is −115 + 125i across c and 19 + 191i along c."]}, "run_times": {"this_property": ["r²SCAN single point with independent-particle optics (10 atoms, 324 k-points, 162-point k-mesh for the optics, 156 bands, k·p interpolation between the k-points): 2.2 min on 4 vCPUs (AMD EPYC)."]}}